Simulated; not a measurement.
{"formula": "AlP", "space_group": "F-43m", "property": "surface energy and band edges", "of": {"face": "(1 0 0)", "termination": "half a plane of Al, with P at 1.37 Å beneath it as cut"}, "method": {"name": "r²SCAN on a slab, with HSE06 for the band edges that are marked so", "program": "dft", "known_error": "In our tests on ten faces, ionisation energies were on average 0.4 eV off in HSE06 and 0.8 in r²SCAN, and up to 1.1 and 1.7 too low (MgO), and seven faces' affinities 0.3 and 0.4 eV off on average, and up to 0.9 and 1.2; the surface energy is untested."}, "notes": ["The band edges are the crystal's own, and leave out the face's states in the gap.", "The cut leaves half of one plane on each side, and a face that ends in a whole plane can have very different values.", "The cut breaks 13.3 Al–P (2.37 Å) bonds per nm², for the two new faces together.", "The slab is bare and stoichiometric. A learned potential (PET-OMat) chose its cut and starting positions, from which r²SCAN relaxed it, with its middle held. A reconstruction may have been missed.", "The remaining notes are on the crystal's structure and ground state.", "The gap in r²SCAN is typically 20 to 30% too narrow, by our tests."], "caution": "Some of these results are doubtful; see the notes after them.", "values": {"surface_energy_J_per_m2": 1.51, "ionisation_energy_eV": 5.72, "electron_affinity_eV": 3.79, "ionisation_energy_hse06_eV": 5.95, "electron_affinity_hse06_eV": 3.67, "gap_at_face_eV": 1.48, "empty_surface_states_below_conduction_bottom_eV": 0.44, "tensile_surface_stress_averaged_over_directions_N_per_m": -0.3, "outer_atoms_move_out_from_slab_middle_A": {"Al": -1.24}}, "structure": {"cell": {"a": 5.479}, "sites": [["Al", "4a", 0, 0, 0], ["P", "4c", 0.25, 0.25, 0.25]], "relaxed_in": "r²SCAN", "starting_structure": "a measured one from the Crystallography Open Database", "slab": {"atoms": 32, "thickness_A": 21.9, "surface_cell": {"a": 5.48, "b": 5.48, "gamma": 90.0}}}, "ground_state": {"method": "r²SCAN", "program": "dft", "energy_above_hull_meV_per_atom": 0, "magnetic_order": "none"}, "notes_on_the_results": {"notes": ["Relaxing moves Al atoms by up to 1.2 Å, so the values are of a face that has rearranged, and may no longer end as it was cut."]}, "run_times": {"this_property": ["The learned potential PET-OMat, first guess at the structure, which DFT may not use (2 atoms): 9 s on 4 vCPUs (Intel Xeon).", "The learned potential PET-OMat, screening and relaxations of candidate slabs, 4 runs (at most 128 atoms): from 25 s (1 face) to 69 s (7 faces) on 16 vCPUs, summing to 3.1 min.", "r²SCAN relaxation in a fixed cell, 2 runs (cell with vacuum): 16 s (16 atoms, 15 k-points, 3 steps) and 31 s (24 atoms, 9 k-points, 4 steps) on 4 vCPUs (AMD EPYC).", "r²SCAN relaxation in a fixed cell, 2 runs (cell with vacuum): 15 s (32 atoms, 9 k-points, 2 steps) and 23 s (22 atoms, 15 k-points, 4 steps) on 16 vCPUs (Intel Xeon).", "r²SCAN single point, 11 runs: from 2 s (2 atoms, 312 k-points) to 52 s (32 atoms, 16 k-points, cell with vacuum) on 4 vCPUs, summing to 3.2 min.", "r²SCAN single point, 9 runs: from 8 s (2 atoms, 5,096 k-points) to 5.1 min (64 atoms, 49 k-points, cell with vacuum) on 16 vCPUs, summing to 14 min.", "r²SCAN single point with band energies, 2 runs (cell with vacuum): 30 s (22 atoms, 24 k-points, bands at 33 k-points) and 38 s (32 atoms, 16 k-points, bands at 17 k-points) on 16 vCPUs (AMD EPYC).", "r²SCAN single point with band energies (2 atoms, 6×6×6 k-mesh, bands at 1 k-point): 1 s on 4 vCPUs (AMD EPYC).", "HSE06 single point with band energies (2 atoms, 6×6×6 k-mesh, bands at 2 k-points): 7 s on 16 vCPUs (AMD EPYC).", "HSE06 single point, 2 runs (cell with vacuum): 50 s (16 atoms, 12 k-points) and 93 s (24 atoms, 9 k-points) on 16 vCPUs.", "Together these used 6.0 vCPU-hours.", "These runs were for 5 cuts of its faces together."]}}